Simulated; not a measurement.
{"formula": "Fe3GaB", "space_group": "C2/m", "property": "plasma frequency and Fermi velocity", "method": {"name": "r²SCAN", "program": "The DFT code and BoltzTraP2 26.3.1", "known_error": "In our tests on 28 metals, its plasma frequencies missed the measured ones by 13% in the median and were mostly too high, most of all in the magnets Fe and FeSn, at 1.7 and 2.6 times the measured."}, "notes": ["BoltzTraP2 interpolated the bands from 1862 irreducible k-points. The sums over the Fermi surface are at 300 K, without spin–orbit coupling. The plasma frequency is Drude's, unscreened. All electrons are taken to have one mean free path λ, which isn't calculated. Correlations that make electrons heavier are left out.", "These are the figures of the magnetic order that is given, and can change much with that order.", "The remaining notes are on the crystal's structure and ground state.", "r²SCAN puts the magnetic metals Cr, Fe and Co too low in energy beside many of their compounds, so one that has been made can seem unstable, most of all where that element is among its competing phases.", "r²SCAN can give a metal moments that are too large, or that the real one lacks, and can choose the wrong order."], "structure": {"cell": {"a": 9.561, "b": 2.896, "c": 7.969, "beta": 91.63}, "sites": [["Fe", "4i", 0.0527, 0, 0.3626], ["Fe", "4i", 0.2343, 0, 0.6362], ["Fe", "4i", 0.4338, 0, 0.1601], ["Ga", "4i", 0.1591, 0, 0.0891], ["B", "4i", 0.4117, 0, 0.4471]], "relaxed_in": "r²SCAN", "starting_structure": "a calculated one from the Alexandria database"}, "values": {"plasma_frequency_eV": 2.53, "rms_fermi_velocity_1e5_m_per_s": 2.71, "resistivity_times_mean_free_path_1e-16_ohm_m2": 22.4, "lowest_plasma_frequency_eV": 2.13, "highest_plasma_frequency_eV": 2.78, "resistivity_times_mean_free_path_along_best_axis_1e-16_ohm_m2": 19.5, "resistivity_times_mean_free_path_along_worst_axis_1e-16_ohm_m2": 29.7}, "ground_state": {"method": "r²SCAN", "program": "dft", "energy_above_hull_meV_per_atom": 84, "magnetic_order": "antiferromagnetic"}, "notes_on_the_results": {"notes": ["The plasma frequency is 2.78 eV normal to the bc plane, 2.63 along b and 2.13 along c, with a root mean square of 2.53. On their own k-mesh, these sums have 0.37 states per eV and atom at the Fermi level.", "The resistivity times λ is 19.5 × 10⁻¹⁶ Ω m² normal to the bc plane, 20.4 along b and 29.7 along c, with a harmonic mean of 22.4."]}, "run_times": {"this_property": ["r²SCAN single point with band energies, 12 runs (20 atoms, 432 k-points, spin-polarised): from 45 s (bands at 241 k-points) to 80 s (bands at 320 k-points) on 16 vCPUs (AMD EPYC), summing to 14 min.", "BoltzTraP2, band interpolation and Boltzmann transport, 4 runs (20 atoms, 16 bands): from 4 s (104 irreducible k-points) to 16 s (1,862 irreducible k-points) on 4 vCPUs (AMD EPYC), summing to 31 s.", "Together these used 3.8 vCPU-hours."]}}